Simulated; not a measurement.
{"formula": "CaNiCu11", "space_group": "C2/m", "property": "electric field gradients and quadrupole couplings", "method": {"name": "r²SCAN", "program": "our DFT code", "known_error": "In our tests on 74 crystals, 83 quadrupole couplings of various elements lay typically 10% from the measured ones, and within 25% four times in five, though small ones can be far off."}, "notes": ["The gradients are for atoms at rest. Vzz is the tensor's principal value of largest size. A coupling is the size of eQVzz/h, for the isotope's tabulated quadrupole moment Q (Stone, IAEA, INDC(NDS)-0833, 2021). A site's number counts its element's sites in the structure's order.", "The gradient at Ni is less sure than the known error says. In our repeats of gradients over 0.3 × 10²¹ V/m² that passed our other checks, our DFT code's and VASP's sizes differed by over a quarter at 17 of 48 sites of Ni and 12 of 44 of Ir, against 4% of all others."], "caution": "Some of these results are doubtful; see the notes after them.", "values": {"sites": {"Ca": {"Vzz_1e21_V_per_m2": -0.57, "asymmetry": 0.51, "isotope": "43Ca", "quadrupole_coupling_size_MHz": 0.56, "highest_NQR_line_MHz": 0.117}, "Ni": {"Vzz_1e21_V_per_m2": -2.48, "asymmetry": 0.83, "isotope": "61Ni", "quadrupole_coupling_size_MHz": 9.72, "highest_NQR_line_MHz": 5.39}, "Cu1": {"Vzz_1e21_V_per_m2": -4.18, "asymmetry": 0.7, "Vzz_axis": "at 21° to its shortest bond (to Ni)", "isotope": "63Cu", "quadrupole_coupling_size_MHz": 22.2, "highest_NQR_line_MHz": 12.0}, "Cu2": {"Vzz_1e21_V_per_m2": -3.93, "asymmetry": 0.97, "Vzz_axis": "at 26° to its shortest bond (to Cu)", "isotope": "63Cu", "quadrupole_coupling_size_MHz": 20.9, "highest_NQR_line_MHz": 12.0}, "Cu3": {"Vzz_1e21_V_per_m2": -4.09, "asymmetry": 0.12, "Vzz_axis": "at 34° to its shortest bond (to Cu)", "isotope": "63Cu", "quadrupole_coupling_size_MHz": 21.8, "highest_NQR_line_MHz": 10.9}, "Cu4": {"Vzz_1e21_V_per_m2": 2.51, "asymmetry": 0.88, "Vzz_axis": "towards a neighbouring Cu", "isotope": "63Cu", "quadrupole_coupling_size_MHz": 13.4, "highest_NQR_line_MHz": 7.49}}}, "structure": {"cell": {"a": 4.775, "b": 11.815, "c": 6.361, "beta": 111.36}, "sites": [["Ca", "2a", 0, 0, 0], ["Ni", "2c", 0, 0, 0.5], ["Cu", "2d", 0, 0.5, 0.5], ["Cu", "4e", 0.25, 0.25, 0], ["Cu", "8j", 0.1147, 0.387, 0.2276], ["Cu", "8j", 0.1702, 0.1769, 0.3573]], "relaxed_in": "r²SCAN", "starting_structure": "a calculated one from the Alexandria database"}, "ground_state": {"method": "r²SCAN", "program": "our DFT code", "energy_above_hull_meV_per_atom": 26, "magnetic_order": "none"}, "notes_on_the_results": {"notes": ["By Löwdin's projections, Cu1's d orbitals hold 9.77 electrons, and dxy + dx²−y² − (dxz + dyz)/2 − dz² is +0.02, with z along the axis of Vzz; Cu2's d orbitals hold 9.79 electrons, and dxy + dx²−y² − (dxz + dyz)/2 − dz² is +0.01, with z along the axis of Vzz; Cu3's d orbitals hold 9.79 electrons, and dxy + dx²−y² − (dxz + dyz)/2 − dz² is +0.02, with z along the axis of Vzz. These counts move charge from anions to cations, so they compare only between sites with like neighbours, and to about 0.03 electron. A positive imbalance makes Vzz more positive, but uneven p orbitals, which aren't counted, often outweigh it.", "At Ca and Ni, a coarser mesh of k-points may change the gradient by up to a quarter, or by 0.04 × 10²¹ V/m² where it is small.", "Where the asymmetry is near 1, Vzz's sign and axis say little."]}, "run_times": {"this_property": ["Our DFT code, r²SCAN single point with electric field gradients, 2 runs (13 atoms): 55 s (640 k-points) and 66 s (1,176 k-points) on 16 vCPUs (Intel Xeon).", "Our DFT code, r²SCAN single point (13 atoms, 640 k-points): 84 s on 16 vCPUs (Intel Xeon).", "Together these used 55 vCPU-minutes."]}}